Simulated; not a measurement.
{"formula": "In3AlF6", "space_group": "Immm", "property": "effective masses", "method": {"name": "r²SCAN without spin–orbit coupling or phonons, as the bare bands' conductivity masses, averaged over each edge's carriers at 300 K", "program": "The DFT code and BoltzTraP2 26.3.1", "known_error": "We have no test on bands as narrow as its holes', whose masses depend strongly on the functional, and whose real carriers often hop as small polarons, while in our tests the electrons' masses of 12 semiconductors were 8% off HSE06's."}, "notes": ["A carrier's mass is the harmonic mean over directions.", "The distance to the next band is the least at one k-point, among the states within 0.1 eV of the edge.", "Spin–orbit coupling on its heavy atoms can change the masses markedly.", "Coordinates of k are in the reciprocal axes of the conventional cell.", "The remaining notes are on the crystal's structure and ground state.", "The gap of a halide in r²SCAN is typically 25 to 35% too narrow, by our tests."], "structure": {"cell": {"a": 5.547, "b": 7.156, "c": 8.97}, "sites": [["In", "2a", 0, 0, 0], ["In", "4j", 0.5, 0, 0.2901], ["Al", "2c", 0.5, 0.5, 0], ["F", "4i", 0, 0, 0.2998], ["F", "8n", 0.2572, 0.3279, 0]], "relaxed_in": "r²SCAN", "starting_structure": "a calculated one, made by putting other elements into a structure from the Materials Project or the Crystallography Open Database and relaxing it with the learned potential PET-OMat"}, "values": {"electron_mass_mₑ": 0.58, "electron_masses_by_direction_mₑ": {"along c": 0.51, "along a": 0.54, "along b": 0.71}, "electron_density_of_states_mass_mₑ": 1.4, "effective_density_of_conduction_states_at_300_K_per_cm3": 4.3e+19, "conduction_bottom_at": "near k = (0.28, 0.75, 0)", "distance_to_the_next_conduction_band_eV": 0.42, "hole_mass_mₑ": 3.7, "hole_masses_by_direction_mₑ": {"along a": 2.0, "along c": 5.2, "along b": 8.8}, "hole_density_of_states_mass_mₑ": 6.6, "effective_density_of_valence_states_at_300_K_per_cm3": 4.2e+20, "valence_top_at": "zone-boundary point k = (0, 0.5, 0.5)", "distance_to_the_next_valence_band_eV": 0.63}, "ground_state": {"method": "r²SCAN", "program": "dft", "energy_above_hull_meV_per_atom": 86, "magnetic_order": "none"}, "run_times": {"this_property": ["r²SCAN single point with band energies, 3 runs (10 atoms, 4×4×4 k-mesh): from 7 s (bands at 2 k-points) to 14 s (bands at 71 k-points) on 4 vCPUs (AMD EPYC), summing to 29 s.", "r²SCAN single point with band energies, 4 runs (10 atoms, 4×4×4 k-mesh): from 5 s (bands at 285 k-points) to 11 s (bands at 320 k-points) on 16 vCPUs (AMD EPYC), summing to 32 s.", "BoltzTraP2, band interpolation and Boltzmann transport (10 atoms, 3 bands, 584 irreducible k-points): 29 s on 4 vCPUs (AMD EPYC).", "Together these used 12 vCPU-minutes."]}}